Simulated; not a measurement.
{"formula": "PtCuAl4", "space_group": "P4/mmm", "property": "relaxed structure and formation energy", "method": {"name": "r²SCAN", "program": "dft", "known_error": "On alloys and other crystals with few anions or none in our tests, it missed measured formation enthalpies by 0.05 eV per atom and volumes by 1.5% on average. Its competing phases and elements may have used any of our builds. Put on one zero, their energies agreed within 0.13 meV per atom in nine of ten, but about one magnetic run in fifty ended in another state."}, "notes": ["A learned potential took the relaxation's first steps, and DFT finished it. No distortion of lower symmetry was looked for, except any that an order of spins or orbitals brings, so the crystal may be unstable against one.", "The values with spin–orbit coupling rest on a further run, with no atom moved. All the others leave it out.", "The hull is built from a list of measured and predicted phases of these elements, in the same method. Most of those were relaxed by a learned potential and then loosely by DFT, which in a few left the potential's cell as it was.", "In our tests the cohesive energies of 22 transition metals missed by 0.4 eV per atom on average, and a compound carries its elements' errors in proportion.", "The states at the Fermi level are averaged over about 0.1 eV.", "The formation energy is relative to fcc Pt, fcc Cu and fcc Al.", "Our list of phases has no other structure of this formula, so none was compared."], "structure": {"cell": {"a": 4.116, "c": 5.84}, "sites": [["Pt", "1a", 0, 0, 0], ["Cu", "1d", 0.5, 0.5, 0.5], ["Al", "4i", 0, 0.5, 0.256]], "relaxed_in": "r²SCAN", "before_relaxation": {"source": "a calculated one from the Open Quantum Materials Database", "space_group": "P4/mmm", "cell": {"a": 4.144, "c": 5.847}, "sites": [["Pt", "1a", 0, 0, 0], ["Cu", "1d", 0.5, 0.5, 0.5], ["Al", "4i", 0, 0.5, 0.256]]}}, "values": {"formation_energy_eV_per_atom": -0.586, "energy_above_hull_meV_per_atom": 4, "cohesive_energy_eV_per_atom": 4.58, "band_gap_eV": 0.0, "states_at_fermi_level_per_eV_per_atom": 0.35, "unenhanced_sommerfeld_coefficient_mJ_per_K2_per_mol_of_atoms": 0.81, "density_g_per_cm3": 6.15, "volume_Å3_per_atom": 16.49, "magnetic_order": "none", "formation_energy_with_spin_orbit_eV_per_atom": -0.584, "band_gap_with_spin_orbit_eV": 0.0, "states_at_fermi_level_with_spin_orbit_per_eV_per_atom": 0.35, "dimensions_of_bonding": 3, "is_polar": false, "nearest_neighbours_Å": {"Cu–Al": 2.5, "Pt–Al": 2.54}, "neighbours": {"Pt": "8 Al at 2.54 Å [cube]", "Cu": "8 Al at 2.50 Å [cube]", "Al": "2 Cu at 2.50 Å, 2 Pt at 2.54 Å and 6 Al (1 at 2.85, 4 at 2.91 and 1 at 2.99 Å)"}, "lowest_mixture_of_other_formulas": [{"formula": "PtCu2Al6", "space_group": "Immm", "share_of_atoms": 0.75, "formation_energy_eV_per_atom": -0.465, "structure_is_by_analogy": true}, {"formula": "PtAl2", "space_group": "Fm-3m", "share_of_atoms": 0.25, "formation_energy_eV_per_atom": -0.966, "structure_is_from": "the Materials Project"}], "energy_above_that_mixture_meV_per_atom": 4}, "notes_on_the_results": {"notes": ["The relaxed crystal is itself among the listed phases, one from OQMD.", "No lower state came from starting with parallel spins."]}, "run_times": {"relaxation_and_ground_state": ["The learned potential PET-MAD, first guess at the structure, which DFT may not use (6 atoms): 11 s on 4 vCPUs (Intel Xeon).", "r²SCAN single point, 5 runs (6 atoms): from 4 s (288 k-points, spin-polarised, light settings) to 10 s (96 k-points, spin-polarised) on 4 vCPUs, summing to 33 s.", "r²SCAN relaxation, 2 runs (6 atoms, 5 steps): 13 s (392 k-points) and 25 s (864 k-points) on 4 vCPUs (Intel Xeon Platinum 8375C).", "r²SCAN single point with band energies (6 atoms, 490 k-points, bands at 207 k-points): 12 s on 4 vCPUs (Intel Xeon Platinum 8259CL).", "r²SCAN single point with density of states (6 atoms, 245 k-points, 1,960-point k-mesh for the density of states): 6 s on 4 vCPUs (Intel Xeon 6975P-C).", "r²SCAN+SOC single point with density of states (6 atoms, 245 k-points, 1,960-point k-mesh for the density of states): 19 s on 4 vCPUs (Intel Xeon 6975P-C).", "Together these used 7.9 vCPU-minutes."]}}